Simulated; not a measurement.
{"material": "amorphous In₇₉W₁₃Si₈ oxide", "nominal_atomic_percent": {"In": 28.88, "O": 63.44, "Si": 2.93, "W": 4.75}, "how_its_cells_were_made": "The learned potential PET-MAD-S 1.6 cooled 6 melts of about 104 atoms (starting temperature 3000 to 3600 K) at 67 to 80 K/ps, with its pressure corrected to DFT's, to 45% of their starting temperature, and then to 300 K in a few ps. VASP, in r²SCAN+rVV10 without spin, then relaxed each glass's atoms and volume at 0 K. Springs kept the hot anions from pairing. So fast a quench leaves more disorder than a real glass has, and the composition may really crystallise or unmix.", "cell": "Number 1 of 6. One cell's values scatter about the glass's.", "atoms_in_the_cell": {"In": 30, "O": 66, "Si": 3, "W": 5}, "structure": {"method": "A learned potential's quench, last relaxed in r²SCAN+rVV10 by our DFT code.", "cubic_cell_side_angstrom": 11.329, "positions_angstrom": {"In": [[6.01, 2.73, 0.59], [8.06, 5.83, 0.53], [10.66, 6.47, 2.46], [6.67, 3.05, 5.16], [9.17, 10.46, 10.89], [3.99, 3.44, 3.76], [0.4, 7.4, 8.71], [9.88, 7.64, 5.78], [2.65, 5.95, 0.98], [7.41, 8.55, 2.06], [3.39, 1.01, 1.42], [4.99, 7.7, 10.95], [1.0, 3.42, 2.0], [5.85, 10.01, 8.44], [2.6, 10.04, 9.15], [7.11, 6.07, 4.08], [0.75, 4.65, 5.38], [9.98, 9.87, 3.27], [9.74, 2.24, 4.06], [9.28, 4.39, 6.68], [4.49, 1.83, 9.06], [1.66, 8.99, 0.88], [6.05, 10.97, 11.21], [0.06, 2.52, 8.52], [9.25, 2.29, 0.45], [4.32, 8.99, 3.05], [6.79, 9.24, 5.28], [6.51, 0.36, 3.04], [4.17, 0.27, 5.92], [4.83, 5.12, 9.0]], "O": [[10.02, 9.76, 5.93], [9.74, 7.77, 7.97], [5.01, 2.01, 2.31], [8.05, 5.57, 7.9], [8.25, 4.41, 4.91], [5.47, 3.45, 10.05], [6.44, 7.08, 0.9], [3.55, 7.98, 1.34], [7.0, 2.67, 7.22], [1.23, 4.59, 0.21], [4.61, 9.56, 10.13], [11.21, 5.58, 9.41], [9.21, 9.37, 1.32], [1.6, 1.8, 0.76], [10.98, 0.37, 4.04], [8.7, 1.27, 9.98], [3.91, 3.48, 7.89], [2.92, 10.64, 2.48], [7.35, 9.79, 10.19], [3.0, 4.22, 2.15], [4.9, 2.05, 5.05], [1.31, 3.74, 7.44], [10.13, 5.41, 0.62], [6.23, 6.69, 9.39], [8.49, 6.58, 2.51], [5.7, 4.58, 4.0], [7.79, 1.64, 4.07], [5.82, 10.02, 1.7], [5.07, 10.58, 4.21], [2.05, 1.69, 3.38], [3.75, 6.07, 10.53], [10.64, 3.27, 10.46], [4.55, 6.1, 7.05], [7.75, 3.81, 0.64], [10.62, 7.99, 3.9], [10.37, 2.63, 2.16], [2.64, 1.62, 6.47], [10.72, 0.47, 0.19], [1.96, 10.79, 11.17], [10.22, 10.2, 9.14], [11.23, 0.8, 7.16], [7.87, 7.44, 5.47], [4.58, 1.13, 11.08], [6.01, 10.67, 6.54], [6.37, 0.8, 9.02], [8.64, 0.2, 7.38], [0.6, 10.07, 2.44], [8.66, 7.19, 10.32], [3.86, 8.78, 7.54], [1.22, 1.16, 9.52], [10.72, 5.85, 6.32], [7.16, 8.52, 7.73], [7.94, 10.07, 3.67], [0.97, 9.58, 7.62], [0.96, 7.16, 1.38], [2.16, 10.62, 5.07], [6.05, 7.93, 3.66], [9.38, 2.86, 8.08], [1.62, 8.4, 10.04], [10.67, 3.11, 5.6], [2.79, 4.13, 5.44], [7.37, 1.01, 1.02], [0.4, 4.92, 3.36], [1.76, 6.89, 7.08], [3.48, 7.8, 4.83], [3.91, 0.02, 8.21]], "Si": [[11.13, 4.81, 10.8], [2.72, 3.16, 6.8], [0.91, 0.74, 11.04]], "W": [[10.73, 10.48, 7.44], [7.98, 1.53, 8.29], [7.98, 7.18, 8.66], [3.4, 7.38, 6.56], [1.44, 11.32, 3.64]]}}, "density": {"method": "The volume that VASP's r²SCAN+rVV10 gave after the learned potential's quench.", "known_error": "It was 4% from the measured density (root mean square) in 45 oxide glasses and dense films.", "g_per_cm3": 6.28}, "thermal_conductivity": {"method": "Calculated by the harmonic theory of Allen and Feldman, in r²SCAN+rVV10 without spin, by our plane-wave PAW DFT code. That relaxed the cell's atoms again at its volume, to 0.003 eV/Å, and found its force constants by perturbation theory, at 500 eV and Γ. They were interpolated to 4×4×4 wavevectors, with the long-ranged forces of the Born charges. A mode's diffusivity sums its couplings to the others by the heat flux, and we gave that sum's delta function a Gaussian's standard deviation of 0.96 meV, which is four spacings of the lower half of the modes. The modes have Bose–Einstein statistics, and the structure is frozen at every temperature. Anharmonicity, the long free paths of sound waves, any electrons' heat and a film's interfaces are left out.", "known_error": "It usually reads low, and it failed its check on films. For about 55 bulk oxide glasses at room temperature, it gave a median 0.8 of the measured value, and 0.65 to 1.1 for eight in ten. About a quarter of those were measured as diffusivities, which we multiplied by our own heat capacities. For 19 oxide and nitride films the median was 0.8 too, but that range was 0.5 to 1.6, and it predicted the changes between one laboratory's films no better than assuming none. In–Zn and In–Ga–Zn oxides read 0.45 to 0.75, and no oxide of Hf or Zr could be checked. Other temperatures are nearly unchecked, and the cold values can be much lower still, as Si₃N₄'s was at 100 K.", "at_300_k_w_per_m_k": 0.635, "along_x_y_and_z_at_300_k_w_per_m_k": [0.658, 0.664, 0.584], "by_temperature_w_per_m_k": {"100 K": 0.395, "150 K": 0.496, "200 K": 0.561, "250 K": 0.605, "300 K": 0.635, "400 K": 0.672, "500 K": 0.693, "600 K": 0.705}}, "dielectric_response": {"method": "Perturbation theory in r²SCAN+rVV10 by our DFT code, on a shifted 2×2×2 mesh, with the ions' part from the harmonic modes at Γ. One soft mode can dominate that part in a cell.", "known_error": "These weren't themselves checked against measurements. In 356 oxide cells both constants were a median 2% above those of a method in VASP, whose static constant erred by about 25% against measured oxides. That one was 1.6 to 1.8 times too high for five of nine films with much La or Zr, and only 0.4 to 0.6 of the four highest measured constants, those of Nb₂O₅, SrTa₂O₆, LaLuO₃ and a bismuth borate.", "electronic_dielectric_constant": 3.99, "static_dielectric_constant": 13.9, "mean_born_charges_e": {"In": 3.28, "O": -2.02, "Si": 3.22, "W": 5.08}}, "run_times": ["r²SCAN+rVV10 relaxation, perturbation theory with a field and Allen–Feldman sums in our DFT code (104 atoms): 660 s on 16 vCPUs (AMD EPYC)."]}